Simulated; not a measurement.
{"series": "Al–Ti pairs in conductors", "what_changes": "the host", "about": "These values are gathered from the members' own records, and the series may have further members that aren't given here. A pair of members is compared in the methods that have both. The methods disagree on it if two put it in opposite orders, each by more than any stated margin, and it's otherwise too close to tell if one is within that margin. Signs are counted likewise. A percentage is null where the mean size is within the margin. Agreement between methods doesn't show that they're right.", "quantities": [{"quantity": "the greatest binding energy among the forms calculated, positive where the two attract, in eV", "methods_and_checks": ["Plane-wave PAW DFT in VASP 6.6.1, at 0 K and with no zero-point energy, in one periodic supercell of the ideal crystal. The learned potential PET-MAD proposed starts, and r²SCAN relaxed them. PBEsol and RPBE are single points on those structures, scaled to each one's own volume, and might themselves prefer others. All three share r²SCAN's corrections for a denser k-mesh and for elastic images. Against five measured pairs of substitutional metals in Cu and Ag, r²SCAN's mean error is 0.03 eV (29%), and it missed our mark on their differences, so close members may be out of order. It binds six measured pairs with interstitial guests in Nb and Ta 8 to 80% too weakly, which met our mark for two interstitials, and missed it for an interstitial with a substitutional guest. Compounds haven't been checked. In three tests in Al and Cu, a larger cell moved r²SCAN's values by 0.001 to 0.08 eV (2 to 60%)."], "members": [{"member": "Cu, with Al (in place of Cu) and Ti (in place of Cu)", "note": "r²SCAN's are 3.55 Å apart.", "r²SCAN": 0.046, "PBEsol": 0.03, "RPBE": 0.046}, {"member": "Mo, with Al (in place of Mo) and Ti (in place of Mo)", "note": "r²SCAN's are 5.23 Å apart.", "r²SCAN": -0.019, "PBEsol": -0.008, "RPBE": -0.011}, {"member": "Ru, with Al (in place of Ru) and Ti (in place of Ru)", "note": "r²SCAN's are 5.05 Å apart. Its own record lists doubts.", "r²SCAN": 0.043, "PBEsol": 0.047, "RPBE": 0.039}], "agreement": {"margin": 0.02, "all methods": {"on_each_member's_sign": {"agree": 2, "disagree": 0, "too_close_to_tell": 1}, "on_each_pair's_order": {"agree": 2, "disagree": 0, "too_close_to_tell": 1}}, "PBEsol against r²SCAN": {"on_each_member's_sign": {"agree": 2, "disagree": 0, "too_close_to_tell": 1}, "on_each_pair's_order": {"agree": 2, "disagree": 0, "too_close_to_tell": 1}, "mean_difference": -0.000333, "mean_absolute_difference_as_percent_of_the_mean_size": 28.7, "mean_absolute_difference_in_changes_between_members_as_percent_of_their_mean_size": 41.5}, "RPBE against r²SCAN": {"on_each_member's_sign": {"agree": 2, "disagree": 0, "too_close_to_tell": 1}, "on_each_pair's_order": {"agree": 2, "disagree": 0, "too_close_to_tell": 1}, "mean_difference": 0.00133, "mean_absolute_difference_as_percent_of_the_mean_size": 11.1, "mean_absolute_difference_in_changes_between_members_as_percent_of_their_mean_size": 18.5}}}, {"quantity": "the binding energy of the closest form calculated (r²SCAN's lowest of any within 0.15 Å of the least distance), positive where the two attract, in eV", "methods_and_checks": ["Plane-wave PAW DFT in VASP 6.6.1, at 0 K and with no zero-point energy, in one periodic supercell of the ideal crystal. The learned potential PET-MAD proposed starts, and r²SCAN relaxed them. PBEsol and RPBE are single points on those structures, scaled to each one's own volume, and might themselves prefer others. All three share r²SCAN's corrections for a denser k-mesh and for elastic images. Against five measured pairs of substitutional metals in Cu and Ag, r²SCAN's mean error is 0.03 eV (29%), and it missed our mark on their differences, so close members may be out of order. It binds six measured pairs with interstitial guests in Nb and Ta 8 to 80% too weakly, which met our mark for two interstitials, and missed it for an interstitial with a substitutional guest. Compounds haven't been checked. In three tests in Al and Cu, a larger cell moved r²SCAN's values by 0.001 to 0.08 eV (2 to 60%)."], "members": [{"member": "Cu, with Al (in place of Cu) and Ti (in place of Cu)", "note": "r²SCAN's are 2.72 Å apart.", "r²SCAN": -0.126, "PBEsol": -0.146, "RPBE": -0.071}, {"member": "Mo, with Al (in place of Mo) and Ti (in place of Mo)", "note": "r²SCAN's are 2.77 Å apart.", "r²SCAN": -0.227, "PBEsol": -0.214, "RPBE": -0.21}, {"member": "Ru, with Al (in place of Ru) and Ti (in place of Ru)", "note": "r²SCAN's are 2.77 Å apart. Its own record lists doubts.", "r²SCAN": -0.025, "PBEsol": -0.019, "RPBE": -0.033}], "agreement": {"margin": 0.02, "all methods": {"on_each_member's_sign": {"agree": 2, "disagree": 0, "too_close_to_tell": 1}, "on_each_pair's_order": {"agree": 3, "disagree": 0}}, "PBEsol against r²SCAN": {"on_each_member's_sign": {"agree": 2, "disagree": 0, "too_close_to_tell": 1}, "on_each_pair's_order": {"agree": 3, "disagree": 0}, "mean_difference": -0.000333, "mean_absolute_difference_as_percent_of_the_mean_size": 10.3, "mean_absolute_difference_in_changes_between_members_as_percent_of_their_mean_size": 16.3}, "RPBE against r²SCAN": {"on_each_member's_sign": {"agree": 3, "disagree": 0}, "on_each_pair's_order": {"agree": 3, "disagree": 0}, "mean_difference": 0.0213, "mean_absolute_difference_as_percent_of_the_mean_size": 21.2, "mean_absolute_difference_in_changes_between_members_as_percent_of_their_mean_size": 31.2}}}]}